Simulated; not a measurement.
{"formula": "ZrNbTe4", "space_group": "P2/m", "property": "a calculation that gave no result", "of": {"calculation": "the spins' linear response", "settings": {"transition": "Curie", "functional": "r2SCAN"}}, "method": {"name": "the spins' linear response, for the crystal as relaxed in r²SCAN+rVV10", "program": "dft"}, "caution": "The crystal's structure or ground state is in some doubt; see the notes after the results.", "structure": {"cell": {"a": 6.639, "b": 3.825, "c": 6.776, "beta": 89.92}, "sites": [["Zr", "1a", 0, 0, 0], ["Nb", "1e", 0.5, 0.5, 0], ["Te", "2m", 0.3402, 0, 0.7367], ["Te", "2n", 0.1733, 0.5, 0.2682]], "relaxed_in": "r²SCAN+rVV10", "starting_structure": "a calculated one from the Alexandria database"}, "ground_state": {"method": "r²SCAN+rVV10", "program": "dft", "energy_above_hull_meV_per_atom": 45, "magnetic_order": "ferromagnetic", "kind_of_order_is_decided_in_this_method": false}, "notes_on_the_results": {"notes": ["The calculation in r²SCAN gave no ordering temperature. On the response's finer mesh some of its spins lose over half of their moment, which makes it another magnetic state, so there are no values.", "The remaining notes are on the crystal's structure and ground state.", "The magnetic order is undecided, since the lowest states are too close to rank with confidence. DFT often gives a metal weak moments that the real one lacks, so this one's may not be real."]}, "run_times": {"this_calculation": ["r²SCAN single point (6 atoms, 80 k-points, spin-polarised, light settings): 14 s on 4 vCPUs (AMD EPYC).", "r²SCAN single point with exchange couplings (6 atoms, 512 k-points, spin-polarised): 12 min on 16 vCPUs (AMD EPYC).", "Together these used 3.1 vCPU-hours."]}}